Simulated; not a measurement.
{"formula": "Y2RhSi", "space_group": "Amm2", "property": "Bader charges", "method": {"name": "r²SCAN, with Bader's analysis of the density", "program": "our DFT code", "known_error": "In our tests on over 100 crystals, our DFT code's and VASP's mean charges of an element differed by 0.01 e in the median, and by about 0.3 e at most, in perchlorates, where our DFT code's match a calculation with all the electrons."}, "notes": ["A Bader charge is not an oxidation state: in a salt it's usually smaller, and in an alloy it also counts how the atoms share the space.", "Our own script averages the atoms' charges, and gives any maximum of the density on a bond between two like atoms of a non-metal or metalloid to those atoms.", "Electrons between the atoms, as in an electride, count as an atom's unless the density has a maximum there."], "structure": {"cell": {"a": 3.998, "b": 4.14, "c": 10.601}, "sites": [["Y", "2a", 0, 0, 0], ["Y", "2b", 0.5, 0, 0.2807], ["Rh", "2a", 0, 0, 0.7149], ["Si", "2b", 0.5, 0, 0.5736]], "relaxed_in": "r²SCAN", "starting_structure": "a calculated one from the Alexandria database"}, "values": {"mean_charges_e": {"Y": 1.6, "Rh": -1.89, "Si": -1.31}, "mean_basin_volumes_Å3": {"Y": 16.5, "Rh": 28.8, "Si": 25.8}}, "ground_state": {"method": "r²SCAN", "program": "our DFT code", "energy_above_hull_meV_per_atom": 31, "magnetic_order": "none"}, "run_times": {"this_property": ["Our DFT code, r²SCAN single point with Bader charges (4 atoms, 2,496 k-points): 29 s on 4 vCPUs (AMD EPYC)."]}}